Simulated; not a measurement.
{"formula": "KMgInCl6", "space_group": "P-31c", "property": "relaxed structure and formation energy", "method": {"name": "r²SCAN+rVV10", "program": "dft"}, "notes": ["A learned potential took the relaxation's first steps, and DFT finished it. No distortion of lower symmetry was looked for, except any that an order of spins or orbitals brings, so the crystal may be unstable against one.", "The hull is built from a list of measured and predicted phases of these elements, in the same method. Most of those were relaxed by a learned potential and then loosely by DFT, which in a few left the potential's cell as it was.", "The formation energy is relative to bcc K, hcp Mg, fcc In and Cl₂ molecules.", "Our list of phases has no other structure of this formula, so none was compared.", "The gap of a halide in r²SCAN+rVV10 is typically 25 to 35% too narrow, by our tests."], "structure": {"cell": {"a": 6.511, "c": 13.451}, "sites": [["K", "2b", 0, 0, 0], ["Mg", "2c", "1/3", "2/3", 0.25], ["In", "2d", "2/3", "1/3", 0.25], ["Cl", "12i", 0.0027, 0.3707, 0.143]], "relaxed_in": "r²SCAN+rVV10", "before_relaxation": {"source": "a calculated one from the Alexandria database", "space_group": "P-31c", "cell": {"a": 6.614, "c": 13.976}, "sites": [["K", "2b", 0, 0, 0], ["Mg", "2c", "1/3", "2/3", 0.25], ["In", "2d", "2/3", "1/3", 0.25], ["Cl", "12i", 0.0032, 0.3735, 0.146]]}}, "values": {"formation_energy_eV_per_atom": -1.925, "energy_above_hull_meV_per_atom": 0, "cohesive_energy_eV_per_atom": 3.4, "band_gap_eV": 4.56, "gap_is_direct": false, "least_direct_gap_eV": 4.58, "density_g_per_cm3": 2.63, "volume_Å3_per_atom": 27.43, "magnetic_order": "none", "dimensions_of_bonding": 3, "is_polar": false, "nearest_neighbours_Å": {"Mg–Cl": 2.5, "In–Cl": 2.53, "K–Cl": 3.08}, "neighbours": {"K": "6 Cl at 3.08 Å [KCl₆ octahedron, angles 85 to 95°]", "Mg": "6 Cl at 2.50 Å [MgCl₆ octahedron, angles 84 to 96°]", "In": "6 Cl at 2.53 Å [InCl₆ octahedron, angles 83 to 96°]", "Cl": "1 Mg at 2.50 Å, 1 In at 2.53 Å and 1 K at 3.08 Å"}, "shortest_distances_of_other_pairs_Å": {"Mg–In": 3.76}, "lowest_mixture_of_other_formulas": [{"formula": "K3InCl6", "space_group": "P2_1/c", "share_of_atoms": 0.37, "formation_energy_eV_per_atom": -2.017, "structure_is_from": "the Materials Project"}, {"formula": "MgCl2", "space_group": "R-3m", "share_of_atoms": 0.333, "formation_energy_eV_per_atom": -2.229, "structure_is_from": "the Materials Project"}, {"formula": "InCl3", "space_group": "C2/m", "share_of_atoms": 0.296, "formation_energy_eV_per_atom": -1.461, "structure_is_by_analogy": true}], "energy_above_that_mixture_meV_per_atom": -2}, "notes_on_the_results": {"notes": ["Through its 6 Cl, Mg shares edges with 3 In. Through its 6 Cl, In shares edges with 3 Mg. That count leaves out K.", "The relaxed crystal is itself among the listed phases, one from Alexandria.", "No moments survive from a start with parallel spins.", "The band gap is indirect, from M to Γ. The least direct gap lies at Γ."], "on_the_method": {"known_error": "On compounds with a large volume per atom in our tests, it missed measured formation enthalpies by 0.06 eV per atom and volumes by 1.7% on average. Its competing phases and elements may have used any of our builds. Put on one zero, their energies agreed within 0.13 meV per atom in nine of ten, but about one magnetic run in fifty ended in another state."}}, "run_times": {"relaxation_and_ground_state": ["The learned potential PET-MAD, first guess at the structure, which DFT may not use (18 atoms): 14 s on 4 vCPUs (AMD EPYC).", "r²SCAN+rVV10 single point (18 atoms, 32 k-points, spin-polarised): 20 s on 4 vCPUs (Intel Xeon).", "r²SCAN+rVV10 single point (18 atoms, 108 k-points): 10 s on 16 vCPUs (Intel Xeon).", "r²SCAN+rVV10 relaxation (18 atoms, 32 k-points, 6 steps): 10 s on 16 vCPUs (Intel Xeon).", "r²SCAN+rVV10 single point with band energies, 2 runs (18 atoms, 32 k-points): 9 s (bands at 38 k-points) and 11 s (bands at 34 k-points) on 16 vCPUs (Intel Xeon).", "Together these used 13 vCPU-minutes."]}}